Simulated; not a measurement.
{"formula": "KGd2CuSe4", "space_group": "Cmcm", "property": "dielectric response", "method": {"name": "r²SCAN+rVV10 finite displacements for the vibrations and the Born charges, by forces and Berry phases, and PBEsol perturbation theory for the electronic permittivity, at 0 K, in its magnetic order", "program": "dft", "known_error": "In our tests on magnetic insulators, nearly all with a U, PBEsol's electronic permittivity on its own structures was typically 17% above the measured one (17 crystals, whose mean errors ran from 5 to 40%), and in CrN, where it stood in as it does here, both permittivities were about 35% above those of one measured film."}, "notes": ["The indices and the reflectance, at normal incidence, hold well below the gap and above the vibrations, and the polarisability is by Clausius and Mossotti's relation. A single permittivity is a mean over directions, and the single index and the reflectance follow from the mean electronic permittivity. The principal indices are listed lowest first, and the birefringence is their spread.", "Tensors have x along a and y in the plane of a and b, and a Born tensor is that of the atom at its site's listed position, with a row for each direction of the field. An element's sites are numbered in the structure's order.", "The listed frequencies are harmonic, at Γ and transverse, with each degenerate set given once. Stability away from Γ wasn't calculated.", "The remaining notes are on the crystal's structure and ground state.", "r²SCAN+rVV10 can choose the wrong magnetic order, or give one to a crystal that really has none."], "caution": "Some of these results are doubtful; see the notes after them.", "structure": {"cell": {"a": 4.115, "b": 13.994, "c": 14.285}, "sites": [["K", "4c", 0, 0.1108, 0.25], ["Gd", "8f", 0, 0.3652, 0.0639], ["Cu", "4c", 0, 0.8402, 0.25], ["Se", "4a", 0, 0, 0], ["Se", "4c", 0, 0.4357, 0.25], ["Se", "8f", 0, 0.2664, 0.6143]], "relaxed_in": "r²SCAN+rVV10", "starting_structure": "a calculated one from the Materials Project"}, "values": {"static_permittivity": 16.0, "electronic_permittivity": 8.08, "ionic_permittivity": 7.92, "refractive_index": 2.84, "principal_refractive_indices": [2.666, 2.881, 2.969], "birefringence": 0.303, "reflectance_below_the_gap": 0.23, "electronic_polarisability_Å3_per_formula_unit": 34.5, "static_permittivity_tensor": [[16.2, 0, 0], [0, 12.7, 0], [0, 0, 19.0]], "electronic_permittivity_tensor": [[8.3, 0, 0], [0, 7.11, 0], [0, 0, 8.81]], "born_charges_e": [{"site": "K", "mean": 1.23, "tensor": [[1.06, 0, 0], [0, 1.47, 0], [0, 0, 1.16]]}, {"site": "Gd", "mean": 3.98, "tensor": [[4.27, 0, 0], [0, 3.46, -0.04], [0, 0.34, 4.21]]}, {"site": "Cu", "mean": 0.46, "tensor": [[0.58, 0, 0], [0, 0.48, 0], [0, 0, 0.32]]}, {"site": "Se1", "mean": -2.85, "tensor": [[-3.69, 0, 0], [0, -3.17, 1.05], [0, 0.89, -1.67]]}, {"site": "Se2", "mean": -2.17, "tensor": [[-1.61, 0, 0], [0, -1.4, 0], [0, 0, -3.5]]}, {"site": "Se3", "mean": -2.32, "tensor": [[-2.44, 0, 0], [0, -2.15, 0.44], [0, 0.5, -2.36]]}], "infrared_active_frequencies_cm-1": [25, 65, 66, 72, 72, 97, 111, 112, 117, 135, 135, 146, 153, 161, 163, 167, 170, 175, 176, 199, 211], "permittivity_that_each_adds": [0.97, 0.12, 0.1, 0.54, 0.05, 0.21, 0.13, 0.25, 0.26, 0.36, 1.32, 0.85, 0.34, 0.22, 0.87, 1.0, 0.2, 0.0, 0.11, 0.0, 0.01], "other_optical_frequencies_cm-1": [39, 52, 67, 72, 74, 74, 88, 100, 102, 109, 114, 118, 135, 137, 141, 145, 149, 171, 171, 177, 182, 190, 193, 197], "highest_polar_longitudinal_frequency_cm-1": 214}, "ground_state": {"method": "r²SCAN+rVV10", "program": "dft", "energy_above_hull_meV_per_atom": 0, "magnetic_order": "antiferromagnetic"}, "notes_on_the_results": {"notes": ["Perturbation theory here doesn't take r²SCAN with spin, so the electronic permittivity is PBEsol's, on the same structure. HSE06 gave no electronic permittivity. The response to a field didn't converge with the k-points of our usual mesh, and no finer one was run. So PBEsol stood in for HSE06. In our tests PBEsol+U's value was 8 to 34% above HSE06's in seven magnets, and 81% in one with a narrow gap, so it doesn't compare well with another crystal's in HSE06.", "Of the 7.92 that the ions add to the mean permittivity, 1.32 comes from the vibration at 135 cm⁻¹ (kinetic energy 85% Se and 15% Gd), 1.00 from that at 167 cm⁻¹ (69% Se, 19% Gd and 12% Cu) and 0.97 from that at 25 cm⁻¹ (46% Se and 44% Gd). The polar vibrations' mean frequency, weighted by what each adds and taken over inverse squares, is 62 cm⁻¹.", "The lowest optical vibration's kinetic energy is 46% Se and 44% Gd, and the highest one's 71% Se and 19% Gd.", "With so narrow a gap the electronic permittivity can be far off.", "The structure's symmetry forbids piezoelectricity.", "For comparison, the crystal was relaxed again and calculated wholly in PBEsol, without dispersion forces. Its volume there is 1.9% smaller. Its gap on the k-mesh is then 0.86 eV. That gives a mean electronic permittivity of 8.13 and a static one of 16.4, with the lowest vibration at 24 cm⁻¹. That relaxation, and any run in PBEsol with phonons or Berry phases, count in this record's times, but not in its values.", "The remaining notes are on the crystal's structure and ground state.", "At its size, the gap in r²SCAN+rVV10 is typically 20 to 40% too narrow, by our tests, and can be under half the real one."]}, "run_times": {"this_property": ["r²SCAN+rVV10 finite-difference Γ-point phonons with their ground state (16 atoms, 80 k-points, spin-polarised): 26 min on 16 vCPUs (Intel Xeon).", "r²SCAN+rVV10 single point with Berry-phase polarisation, 20 runs (16 atoms, 243 k-points, spin-polarised): 92 s to 4.0 min each on 16 vCPUs (Intel Xeon), summing to 49 min.", "HSE06 single point (16 atoms, 24 k-points, spin-polarised): 2.5 min on 16 vCPUs (Intel Xeon).", "HSE06 DFPT permittivity and Born charges with their ground state (16 atoms, 24 k-points, spin-polarised): 31 min on 32 vCPUs (AMD EPYC).", "PBEsol single point, 3 runs (16 atoms, spin-polarised): from 28 s (24 k-points) to 60 s (96 k-points) on 4 vCPUs (AMD EPYC), summing to 2.2 min.", "PBEsol single point with band energies, 4 runs (16 atoms, 96 k-points, spin-polarised): from 27 s (bands at 15 k-points) to 74 s (bands at 84 k-points) on 16 vCPUs, summing to 3.1 min.", "PBEsol DFPT permittivity and Born charges with their ground state (16 atoms, 80 k-points, further k-points of its own for the field's response, spin-polarised): 3.8 min on 16 vCPUs (AMD EPYC).", "PBEsol relaxation (16 atoms, 48 k-points, spin-polarised, 5 steps): 30 s on 16 vCPUs (AMD EPYC).", "PBEsol DFPT Γ-point phonons, permittivity and Born charges with their ground state (16 atoms, 80 k-points, further k-points of its own for the field's response, spin-polarised): 7.0 min on 16 vCPUs (AMD EPYC).", "Together these used 41 vCPU-hours."]}}